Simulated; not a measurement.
{"formula": "CaIrSi2", "space_group": "Cmcm", "property": "plasma frequency and Fermi velocity", "method": {"name": "r²SCAN", "program": "The DFT code and BoltzTraP2 26.3.1", "known_error": "In our tests on 28 metals, its plasma frequencies missed the measured ones by 13% in the median and were mostly too high, most of all in the magnets Fe and FeSn, at 1.7 and 2.6 times the measured."}, "notes": ["BoltzTraP2 interpolated the bands from 616 irreducible k-points. The sums over the Fermi surface are at 300 K, without spin–orbit coupling. The plasma frequency is Drude's, unscreened. All electrons are taken to have one mean free path λ, which isn't calculated. Correlations that make electrons heavier are left out."], "caution": "The crystal's structure or ground state is in some doubt; see the notes after the results.", "values": {"plasma_frequency_eV": 5.28, "rms_fermi_velocity_1e5_m_per_s": 7.05, "resistivity_times_mean_free_path_1e-16_ohm_m2": 13.0, "lowest_plasma_frequency_eV": 3.78, "highest_plasma_frequency_eV": 6.46, "resistivity_times_mean_free_path_along_best_axis_1e-16_ohm_m2": 8.59, "resistivity_times_mean_free_path_along_worst_axis_1e-16_ohm_m2": 23.8}, "structure": {"cell": {"a": 4.313, "b": 17.339, "c": 3.911}, "sites": [["Ca", "4c", 0, 0.1047, 0.25], ["Ir", "4c", 0, 0.3235, 0.25], ["Si", "4c", 0, 0.4604, 0.25], ["Si", "4c", 0, 0.7544, 0.25]], "relaxed_in": "r²SCAN", "starting_structure": "a calculated one from the Open Quantum Materials Database"}, "ground_state": {"method": "r²SCAN", "program": "dft", "energy_above_hull_meV_per_atom": 19, "magnetic_order": "none"}, "notes_on_the_results": {"notes": ["The plasma frequency is 6.46 eV along c, 5.26 along a and 3.78 along b, with a root mean square of 5.28. On their own k-mesh, these sums have 0.39 states per eV and atom at the Fermi level.", "The resistivity times λ is 8.59 × 10⁻¹⁶ Ω m² along c, 13.9 along a and 23.8 along b, with a harmonic mean of 13.0.", "The remaining notes are on the crystal's structure and ground state.", "Learned potentials relaxed some other structures of this formula and put them higher, and DFT didn't calculate them, so one may still be lower."]}, "run_times": {"this_property": ["r²SCAN single point with band energies (8 atoms, 320 k-points, bands at 102 k-points): 22 s on 4 vCPUs (AMD EPYC).", "r²SCAN single point with band energies, 4 runs (8 atoms, 320 k-points): from 7 s (bands at 240 k-points) to 9 s (bands at 616 k-points) on 16 vCPUs (AMD EPYC), summing to 32 s.", "BoltzTraP2, band interpolation and Boltzmann transport, 3 runs (8 atoms, 6 bands): from 6 s (102 irreducible k-points) to 8 s (616 irreducible k-points) on 4 vCPUs (AMD EPYC), summing to 20 s.", "Together these used 11 vCPU-minutes."]}}